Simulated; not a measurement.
{"formula": "TlCoFe2Cl8", "space_group": "P-1", "property": "Bader charges", "method": {"name": "r²SCAN+U+rVV10 (U = 2.3 eV on Co and 2.5 eV on Fe), with Bader's analysis of the density", "program": "our DFT code", "known_error": "In our tests on over 100 crystals, our DFT code's and VASP's mean charges of an element differed by 0.01 e in the median, and by about 0.3 e at most, in perchlorates, where our DFT code's match a calculation with all the electrons."}, "notes": ["A Bader charge is not an oxidation state: in a salt it's usually smaller, and in an alloy it also counts how the atoms share the space.", "Our own script averages the atoms' charges, and gives any maximum of the density on a bond between two like atoms of a non-metal or metalloid to those atoms.", "Electrons between the atoms, as in an electride, count as an atom's unless the density has a maximum there.", "The values leave out spin–orbit coupling.", "The remaining notes are on the crystal's structure and ground state.", "The crystal's structure is within 0.1 Å of space group C2/m.", "r²SCAN+U+rVV10 can choose the wrong magnetic order, or give one to a crystal that really has none.", "With a U, an order of the d orbitals can distort a crystal far more than it really does."], "caution": "The crystal's structure or ground state is in some doubt; see the notes after the results.", "structure": {"cell": {"a": 6.078, "b": 6.127, "c": 8.919, "alpha": 82.49, "beta": 82.26, "gamma": 69.6}, "sites": [["Tl", "1a", 0, 0, 0], ["Co", "1b", 0, 0, 0.5], ["Fe", "2i", 0.3906, 0.3914, 0.2852], ["Cl", "2i", 0.2112, 0.724, 0.702], ["Cl", "2i", 0.2387, 0.2389, 0.503], ["Cl", "2i", 0.2741, 0.7868, 0.2974], ["Cl", "2i", 0.3192, 0.3133, 0.0646]], "relaxed_in": "r²SCAN+U+rVV10 (U = 2.3 eV on Co and 2.5 eV on Fe)", "starting_structure": "a calculated one from the Alexandria database"}, "values": {"mean_charges_e": {"Tl": 0.81, "Co": 1.28, "Fe": 1.49, "Cl": -0.63}, "mean_basin_volumes_Å3": {"Tl": 32.5, "Co": 10.4, "Fe": 12.1, "Cl": 29.3}}, "ground_state": {"method": "r²SCAN+U+rVV10", "program": "our DFT code", "energy_above_hull_meV_per_atom": 91, "magnetic_order": "ferrimagnetic", "kind_of_order_is_decided_in_this_method": false}, "notes_on_the_results": {"notes": ["The remaining notes are on the crystal's structure and ground state.", "The crystal's relaxation began in space group C2/m with 12 atoms in the primitive cell, and didn't keep that symmetry.", "The magnetic order is undecided, since the lowest states are too close to rank with confidence.", "The ground state's Fermi level lies about 0.2 eV above a gap of about 1.0 eV, with 1 electron between them for every 12 atoms, and about 0.2 eV below a gap of about 1.5 eV, with 1 hole between them for every 12 atoms.", "The crystal comes out as a metal with its U, which suits insulators: a U favours moments, and an order of charges or orbitals that would open a gap can be missed."]}, "run_times": {"this_property": ["Our DFT code, r²SCAN+U+rVV10 single point with Bader charges (12 atoms, 320 k-points, spin-polarised): 2.1 min on 16 vCPUs (AMD EPYC)."]}}